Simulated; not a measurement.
{"formula": "BaY2S4", "space_group": "Cmcm", "property": "Bader charges", "method": {"name": "r²SCAN+rVV10, with Bader's analysis of the density", "program": "our DFT code", "known_error": "In our tests on over 100 crystals, our DFT code's and VASP's mean charges of an element differed by 0.01 e in the median, and by about 0.3 e at most, in perchlorates, where our DFT code's match a calculation with all the electrons."}, "notes": ["Sites are numbered by element in the order of the structure's list, and are given only where an element's atoms differ by 0.05 e or more.", "A Bader charge is not an oxidation state: in a salt it's usually smaller, and in an alloy it also counts how the atoms share the space.", "Our own script averages the atoms' charges, and gives any maximum of the density on a bond between two like atoms of a non-metal or metalloid to those atoms.", "The remaining notes are on the crystal's structure and ground state.", "The gap in r²SCAN+rVV10 is typically 20 to 30% too narrow, by our tests."], "caution": "The crystal's structure or ground state is in some doubt; see the notes after the results.", "structure": {"cell": {"a": 4.026, "b": 13.143, "c": 13.567}, "sites": [["Ba", "4c", 0, 0.1108, 0.25], ["Y", "8f", 0, 0.3653, 0.0671], ["S", "4a", 0, 0, 0], ["S", "4c", 0, 0.4358, 0.25], ["S", "8f", 0, 0.2671, 0.6107]], "relaxed_in": "r²SCAN+rVV10", "starting_structure": "a calculated one from the Alexandria database"}, "values": {"mean_charges_e": {"Ba": 1.48, "Y": 2.03, "S": -1.39}, "charges_of_unlike_sites_e": {"S1": -1.43, "S2": -1.36, "S3": -1.38}, "mean_basin_volumes_Å3": {"Ba": 25.7, "Y": 14.5, "S": 31.2}}, "ground_state": {"method": "r²SCAN+rVV10", "program": "our DFT code", "energy_above_hull_meV_per_atom": 29, "magnetic_order": "none"}, "notes_on_the_results": {"notes": ["The remaining notes are on the crystal's structure and ground state.", "The crystal lies 29 meV per atom above another structure of this formula, one from the Materials Project in space group Pnma."]}, "run_times": {"this_property": ["Our DFT code, r²SCAN+rVV10 single point with Bader charges (14 atoms, 108 k-points): 21 s on 4 vCPUs (AMD EPYC)."]}}